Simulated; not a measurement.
{"subject": "Diffusion of Rh along the coincidence interface of Cu(111) with Ta-terminated WC-type TaN(0001)", "series": ["Solutes and the host's own atoms diffusing along the coincidence interface of Cu(111) with Ta-terminated WC-type TaN(0001), in which the moving element changes", "Diffusion of Rh along interfaces of Cu (fcc), in which the liner or cap changes"], "method": "Plane-wave PAW r²SCAN, at a cutoff of 510 eV, with no spin–orbit coupling, zero-point energy, tunnelling or entropy. The periodic cell has 147 sites and one defect, 8.8 Å from its images. Its size is fixed, as are the atoms at its second interface, 14.7 Å away through the Cu and 11.0 Å on the other side. The perfect crystal's cell has 108 sites, and meshes that are about as dense. A learned potential proposed the defect's forms and the hops between them, some of several atoms at once, from 4.5 Å into the Cu, where heights are negative, to 1.0 Å beyond the interface. The guest wasn't tried on the sites of the TaN or inside that, where it may lie lower. An optimiser of ours then relaxed on r²SCAN's forces the forms that might be lowest, and the forms and saddles of the lowest routes, aiming at 0.03 eV/Å, on 6 k-points and with a Gaussian smearing of 0.25 eV. Those runs had no spin. It passed by those of the host's hops that the potential, corrected by the case's DFT results, put about 0.3 eV or more under their route's top. Hops in which atoms pass from site to site in a ring round the cell were left out. Each relaxed hop was traced from end to end, in steps that move no atom by more than about 1 Å, so a short one may have no points but its ends and its top. No frequencies were calculated. Each energy is a single point on 33 k-points, with a search for lower electronic states, extrapolated from a smearing of 0.15 eV. There the program solves a few k-points and interpolates to the rest, and the search's trials take a coarser mesh. The other methods are such single points on r²SCAN's deciding structures, on 33 k-points, scaled to their own volume of Cu: PBEsol (480 eV, lengths × 0.9964) and RPBE (480 eV, lengths × 1.0269). Lengths, charges and moments are r²SCAN's. A route is a chain of hops that carries Rh on without end, at least partly along the named direction, and its migration barrier is its highest point over that defect's lowest form. A guest and its vacancy or extra atom travel together, within about half the cell's width, so routes on which they part are left out. Each activation energy counts from the lowest state in its own cell, so where the interface binds the mover it can have a higher one than the crystal and still carry more. An activation energy adds the cost of forming that defect from the lowest state of Rh in the same cell, with the host's atoms taken from or given to the perfect crystal.", "known_errors": "In random cases without a gap, a second search, twice as hard and on another potential, changed the easiest direction's value by 0.03 eV on average (2% of the mean value), and by over 0.1 eV in 4 of 32, and the other direction's by 0.02 eV on average (1% of the mean value), and by over 0.1 eV in 3 of 32. In tests, mostly of metals' grain boundaries, a new search in a cell of about twice the area changed the easiest direction's value by 0.15 eV on average (8% of the mean value), and by over 0.1 eV in 7 of 12, and the other direction's by 0.13 eV on average (6% of the mean value), and by over 0.1 eV in 3 of 11. One ordered boundary or interface at 0 K isn't a real one, which is more disordered and has many routes.", "lab_check": "This sort missed its lab check, of activation energies along wires' interfaces. Differences between liners or caps were off by 0.39 eV, or 128% of their measured size. Real liners and caps are often amorphous, and ours are crystals.", "clean_interface": {"method": "r²SCAN", "surface_cells_of_wire_and_partner": [4, 3], "angle_between_their_shortest_lattice_vectors_deg": 30.0, "wire_strain_percent": 0, "partner_principal_strains_percent": [-0.6, -0.6], "wire_thickness_A": 14.7, "partner_thickness_A": 11.0, "wire_atoms_in_a_full_layer": 12, "wire_atoms_added_at_the_interface": 0, "wires_outer_layers": [{"atoms": 12, "spacing_from_the_partners_first_layer_A": 2.31}], "pairs_across_the_interface": {"Cu-N": {"shortest_A": 3.84}, "Cu-Ta": {"shortest_A": 2.54, "within_3.62_A": {"pairs_per_nm2": 54.2, "mean_A": 2.9}}}, "work_of_separation_J_m2": 3.86, "work_of_parting_one_layer_within_the_wire_J_m2": 3.1, "found_by": "learned potentials' searches over translations and the number of the wire's atoms, with the lowest forms relaxed in r²SCAN. The orientation and termination were chosen, and the interface was kept sharp."}, "in_the_perfect_crystal": [{"defect": "Rh on a site", "searched": {"PET-MAD": {"starts": 5, "forms": 1}, "r²SCAN": {"forms": 1}}, "forms": [{"form": "A", "Rh": {"neighbours_A": {"Cu": [2.56, 2.56, 2.56, 2.56, 2.56, 2.56, 2.56, 2.56, 2.56, 2.56, 2.56, 2.56]}, "next_atom_beyond_those_A": 3.58, "Voronoi_volume_A3": 11.9, "from_the_nearest_Cu_site_A": 0.0, "Bader_charge_e": -0.43}, "over_the_lowest_form_eV": {"r²SCAN": 0.0}}], "lowest_form_over_the_lowest_state_of_Rh_here_eV": {"r²SCAN": 0.0, "PBEsol": 0.0, "RPBE": 0.0}}, {"defect": "Rh in place of Cu, with one Cu vacancy", "searched": {"PET-MAD": {"starts": 20, "forms": 6, "paths": 9}, "r²SCAN": {"forms": 6, "paths": 1}}, "forms": [{"form": "A", "Rh": {"neighbours_A": {"Cu": [2.55, 2.55, 2.55, 2.55, 2.55, 2.55, 2.55, 2.55, 2.56, 2.56, 2.56, 2.56]}, "next_atom_beyond_those_A": 3.57, "Voronoi_volume_A3": 11.8, "from_the_nearest_Cu_site_A": 0.01, "Bader_charge_e": -0.44}, "emptiest_Cu_site_before_it_was_emptied": {"neighbours_A": {"Cu": [2.53, 2.53, 2.53, 2.53, 2.53, 2.53, 2.53, 2.53, 2.53, 2.53, 2.53, 2.53]}, "next_atom_beyond_those_A": 3.58, "Voronoi_volume_A3": 11.4}, "nearest_atom_to_that_site_now_A": 2.5, "Rh_to_that_A": 3.57, "over_the_lowest_form_eV": {"r²SCAN": 0.0}}, {"form": "B", "Rh": {"neighbours_A": {"Cu": [2.55, 2.55, 2.56, 2.56, 2.56, 2.56, 2.56, 2.56, 2.56, 2.56, 2.56, 2.56]}, "next_atom_beyond_those_A": 3.56, "Voronoi_volume_A3": 11.9, "from_the_nearest_Cu_site_A": 0.01, "Bader_charge_e": -0.43}, "emptiest_Cu_site_before_it_was_emptied": {"neighbours_A": {"Cu": [2.53, 2.53, 2.53, 2.53, 2.53, 2.53, 2.53, 2.53, 2.53, 2.53, 2.53, 2.53]}, "next_atom_beyond_those_A": 3.58, "Voronoi_volume_A3": 11.4}, "nearest_atom_to_that_site_now_A": 2.49, "Rh_to_that_A": 5.65, "over_the_lowest_form_eV": {"r²SCAN": 0.03}}, {"form": "C", "Rh": {"neighbours_A": {"Cu": [2.55, 2.55, 2.55, 2.56, 2.56, 2.56, 2.56, 2.56, 2.56, 2.56, 2.56, 2.59]}, "next_atom_beyond_those_A": 3.57, "Voronoi_volume_A3": 11.9, "from_the_nearest_Cu_site_A": 0.01, "Bader_charge_e": -0.42}, "emptiest_Cu_site_before_it_was_emptied": {"neighbours_A": {"Cu": [2.53, 2.53, 2.53, 2.53, 2.53, 2.53, 2.53, 2.53, 2.53, 2.53, 2.53, 2.53]}, "next_atom_beyond_those_A": 3.58, "Voronoi_volume_A3": 11.4}, "nearest_atom_to_that_site_now_A": 2.46, "Rh_to_that_A": 5.05, "over_the_lowest_form_eV": {"r²SCAN": 0.06}}, {"form": "D", "Rh": {"neighbours_A": {"Cu": [2.52, 2.53, 2.53, 2.53, 2.55, 2.55, 2.58, 2.58, 2.58, 2.58, 2.58]}, "next_atom_beyond_those_A": 3.5, "Voronoi_volume_A3": 12.8, "from_the_nearest_Cu_site_A": 0.06, "Bader_charge_e": -0.41}, "emptiest_Cu_site_before_it_was_emptied": {"neighbours_A": {"Cu": [2.53, 2.53, 2.53, 2.53, 2.53, 2.53, 2.53, 2.53, 2.53, 2.53, 2.53, 2.53]}, "next_atom_beyond_those_A": 3.58, "Voronoi_volume_A3": 11.4}, "nearest_atom_to_that_site_now_A": 2.47, "Rh_to_that_A": 2.47, "over_the_lowest_form_eV": {"r²SCAN": 0.07}}], "lowest_form_over_the_lowest_state_of_Rh_here_eV": {"r²SCAN": 1.14, "PBEsol": 1.24, "RPBE": 0.98}, "main_hops": [{"hop": 1, "between_forms": ["D", "D"], "atoms_that_move_A": [["Rh", 2.41]], "Rh_at_the_top": {"neighbours_A": {"Cu": [2.41, 2.41, 2.41, 2.41, 2.72, 2.73, 2.73, 2.73]}, "next_atom_beyond_those_A": 3.28, "Voronoi_volume_A3": 14.8, "Bader_charge_e": -0.29}, "top_over_its_two_ends_eV": {"r²SCAN": [1.18, 1.18]}, "top_over_the_lowest_form_eV": {"r²SCAN": 1.25}}], "lowest_route_in_any_direction": {"hops_in_a_repeat": 5, "repeat_A": 2.53, "highest_hop": 1, "migration_barrier_eV": {"r²SCAN": 1.25, "PBEsol": 1.26, "RPBE": 1.13}}}, {"defect": "Rh as an interstitial, or on a site beside an interstitial Cu atom", "not_calculated": "The learned potential put this defect's forms, and any routes that it found, over 1 eV above another's."}], "at_the_interface": [{"defect": "Rh on a site", "searched": {"PET-MAD": {"starts": 20, "forms": 5}, "r²SCAN": {"forms": 2}}, "forms": [{"form": "A", "Rh": {"height_A": -1.01, "neighbours_A": {"Cu": [2.43, 2.56, 2.59, 2.61, 2.62, 2.64, 2.66, 2.73, 2.76], "Ta": [2.45, 2.95, 2.97]}, "next_atom_beyond_those_A": 3.5, "Voronoi_volume_A3": 13.1, "from_the_nearest_Cu_site_A": 0.18, "Bader_charge_e": -0.73}, "over_the_lowest_form_eV": {"r²SCAN": 0.0}}], "lowest_form_over_the_lowest_state_of_Rh_here_eV": {"r²SCAN": 0.0, "PBEsol": 0.0, "RPBE": 0.0}}, {"defect": "Rh in place of Cu, with one Cu vacancy", "searched": {"PET-MAD": {"starts": 96, "forms": 66, "paths": 86}, "r²SCAN": {"forms": 7, "paths": 2}}, "forms": [{"form": "A", "Rh": {"height_A": -0.95, "neighbours_A": {"Ta": [2.51, 2.72, 2.93], "Cu": [2.54, 2.56, 2.57, 2.65, 2.69, 2.7, 2.73, 2.86, 2.87]}, "next_atom_beyond_those_A": 3.44, "Voronoi_volume_A3": 13.7, "from_the_nearest_Cu_site_A": 0.43, "Bader_charge_e": -0.74}, "emptiest_Cu_site_before_it_was_emptied": {"height_A": -1.16, "neighbours_A": {"Cu": [2.36, 2.48, 2.54, 2.54, 2.54, 2.55, 2.55, 2.61, 2.7], "Ta": [2.54]}, "next_atom_beyond_those_A": 3.12, "Voronoi_volume_A3": 12.6}, "nearest_atom_to_that_site_now_A": 1.4, "Rh_to_that_A": 3.71, "host_atoms_well_off_their_sites": 1, "over_the_lowest_form_eV": {"r²SCAN": 0.0}}, {"form": "B", "Rh": {"height_A": -0.95, "neighbours_A": {"Ta": [2.51, 2.75, 2.9], "Cu": [2.53, 2.59, 2.6, 2.6, 2.64, 2.7, 2.76, 2.82, 2.87]}, "next_atom_beyond_those_A": 3.4, "Voronoi_volume_A3": 13.7, "from_the_nearest_Cu_site_A": 0.4, "Bader_charge_e": -0.74}, "emptiest_Cu_site_before_it_was_emptied": {"height_A": -1.16, "neighbours_A": {"Cu": [2.36, 2.48, 2.54, 2.54, 2.54, 2.55, 2.55, 2.61, 2.7], "Ta": [2.54]}, "next_atom_beyond_those_A": 3.12, "Voronoi_volume_A3": 12.6}, "nearest_atom_to_that_site_now_A": 1.43, "Rh_to_that_A": 3.74, "host_atoms_well_off_their_sites": 1, "over_the_lowest_form_eV": {"r²SCAN": 0.01}}, {"form": "C", "Rh": {"height_A": -0.91, "neighbours_A": {"Cu": [2.52, 2.54, 2.56, 2.72, 2.74, 2.94, 3.01, 3.02], "Ta": [2.52, 2.72, 2.76]}, "next_atom_beyond_those_A": 3.16, "Voronoi_volume_A3": 14.7, "from_the_nearest_Cu_site_A": 0.83, "Bader_charge_e": -0.72}, "emptiest_Cu_site_before_it_was_emptied": {"height_A": -1.12, "neighbours_A": {"Cu": [2.36, 2.36, 2.36, 2.57, 2.57, 2.57, 2.7, 2.7, 2.7], "Ta": [2.82, 2.82, 2.82]}, "next_atom_beyond_those_A": 3.6, "Voronoi_volume_A3": 12.3}, "nearest_atom_to_that_site_now_A": 1.52, "Rh_to_that_A": 1.63, "host_atoms_well_off_their_sites": 8, "over_the_lowest_form_eV": {"r²SCAN": 0.07}}, {"form": "D", "Rh": {"height_A": -0.96, "neighbours_A": {"Cu": [2.44, 2.56, 2.59, 2.6, 2.61, 2.63, 2.64, 2.77], "Ta": [2.5, 2.74, 3.01]}, "next_atom_beyond_those_A": 3.52, "Voronoi_volume_A3": 13.6, "from_the_nearest_Cu_site_A": 0.39, "Bader_charge_e": -0.78}, "emptiest_Cu_site_before_it_was_emptied": {"height_A": -1.16, "neighbours_A": {"Cu": [2.36, 2.48, 2.54, 2.54, 2.54, 2.55, 2.55, 2.61, 2.7], "Ta": [2.54]}, "next_atom_beyond_those_A": 3.12, "Voronoi_volume_A3": 12.6}, "nearest_atom_to_that_site_now_A": 1.76, "Rh_to_that_A": 2.49, "over_the_lowest_form_eV": {"r²SCAN": 0.13}}, {"form": "E", "Rh": {"height_A": -1.02, "neighbours_A": {"Cu": [2.44, 2.5, 2.59, 2.6, 2.63, 2.73, 2.84, 2.89], "Ta": [2.47, 2.75]}, "next_atom_beyond_those_A": 3.13, "Voronoi_volume_A3": 13.9, "from_the_nearest_Cu_site_A": 0.43, "Bader_charge_e": -0.72}, "emptiest_Cu_site_before_it_was_emptied": {"height_A": -1.12, "neighbours_A": {"Cu": [2.36, 2.36, 2.36, 2.57, 2.57, 2.57, 2.7, 2.7, 2.7], "Ta": [2.82, 2.82, 2.82]}, "next_atom_beyond_those_A": 3.6, "Voronoi_volume_A3": 12.3}, "nearest_atom_to_that_site_now_A": 1.48, "Rh_to_that_A": 3.99, "host_atoms_well_off_their_sites": 3, "over_the_lowest_form_eV": {"r²SCAN": 0.2}}], "lowest_form_over_the_lowest_state_of_Rh_here_eV": {"r²SCAN": 0.61, "PBEsol": 0.68, "RPBE": 0.57}, "main_hops": [{"hop": 1, "between_forms": ["D", "E"], "atoms_that_move_A": [["Rh", 2.07], ["Cu", 1.76], ["Cu", 1.1], ["Cu", 0.94]], "Rh_at_the_top": {"height_A": -1.02, "neighbours_A": {"Ta": [2.44, 2.79], "Cu": [2.48, 2.49, 2.5, 2.68, 2.73, 2.93, 3.04]}, "next_atom_beyond_those_A": 3.12, "Voronoi_volume_A3": 15.3, "Bader_charge_e": -0.7}, "top_over_its_two_ends_eV": {"r²SCAN": [0.94, 0.87]}, "top_over_the_lowest_form_eV": {"r²SCAN": 1.07}}], "lowest_route_along_[-101]": {"hops_in_a_repeat": 10, "repeat_A": {"[-101]": 2.53, "[1-21]": 4.38}, "highest_hop": 1, "migration_barrier_eV": {"r²SCAN": 1.07, "PBEsol": 1.1, "RPBE": 0.93}}, "lowest_route_along_[1-21]": {"hops_in_a_repeat": 10, "repeat_A": {"[-101]": 2.53, "[1-21]": 4.38}, "highest_hop": 1, "migration_barrier_eV": {"r²SCAN": 1.07, "PBEsol": 1.1, "RPBE": 0.93}}}, {"defect": "Rh as an interstitial, or on a site beside an interstitial Cu atom", "no_result": "No form of it was relaxed at the interface in an otherwise unchanged host."}], "result": {"in the perfect crystal": {"carried_in_r²SCAN_by": "Rh in place of Cu, with one Cu vacancy", "activation_energy_eV": {"r²SCAN": 2.38, "PBEsol": 2.5, "RPBE": 2.11}}, "along [-101]": {"carried_in_r²SCAN_by": "Rh in place of Cu, with one Cu vacancy", "activation_energy_eV": {"r²SCAN": 1.68, "PBEsol": 1.78, "RPBE": 1.5}}, "along [1-21]": {"carried_in_r²SCAN_by": "Rh in place of Cu, with one Cu vacancy", "activation_energy_eV": {"r²SCAN": 1.68, "PBEsol": 1.78, "RPBE": 1.5}}, "segregation_energy_eV_negative_if_bound": {"r²SCAN": -0.63, "PBEsol": -0.65, "RPBE": -0.64}, "easiest_top_over_the_lowest_state_in_the_perfect_crystal_eV": {"r²SCAN": 1.04, "PBEsol": 1.14, "RPBE": 0.85}, "easiest_direction_less_the_perfect_crystal_eV": {"r²SCAN": -0.7, "PBEsol": -0.71, "RPBE": -0.62}, "agreement": "The methods agree on the sign. In r²SCAN, PBEsol and RPBE the activation energy is lower along the interface. They span 0.09 eV, or 13% of the largest.", "with_the_segregation_energy_counted": {"about": "That difference plus the segregation energy is the change in the activation energy of the flux of Rh, while it's dilute and in equilibrium with the perfect crystal. A strongly bound one soon fills its sites, and then gains less.", "easiest_direction_less_the_perfect_crystal_eV": {"r²SCAN": -1.34, "PBEsol": -1.36, "RPBE": -1.26}, "agreement": "The methods agree on the sign. In r²SCAN, PBEsol and RPBE that flux has a lower activation energy along the interface. They span 0.10 eV, or 7% of the largest."}, "log10_rates": {"about": "The common logarithm of (kT/h) exp(−E/kT), per second, with that activation energy as E. The prefactor is assumed, and entropies and correlation are left out, so it may be off by a few powers of ten.", "at_100_C": {"easiest direction": {"r²SCAN": -9.8, "PBEsol": -11.2, "RPBE": -7.4, "spread": 3.8}, "perfect crystal": {"r²SCAN": -19.3, "PBEsol": -20.9, "RPBE": -15.6, "spread": 5.3}}, "at_400_C": {"easiest direction": {"r²SCAN": 0.6, "PBEsol": -0.2, "RPBE": 1.9, "spread": 2.1}, "perfect crystal": {"r²SCAN": -4.7, "PBEsol": -5.6, "RPBE": -2.7, "spread": 2.9}}}}, "structures": {"of": "Rh in place of Cu, with one Cu vacancy, at the interface, relaxed in r²SCAN", "cell_A": [[7.5849, 4.3791, 0.0], [-7.5849, 4.3791, 0.0], [0.0, 0.0, 25.7241]], "interface_at_z_A": 12.86, "symbols": "N N N Ta Ta Ta N N N Ta Ta Ta N N N Ta Ta Ta Cu Cu Cu Cu Cu Cu Cu Cu Cu Cu Cu Cu Ta Ta Ta N N N Ta Ta Ta N N N Ta Ta Ta Ta Ta Ta N N N Ta Ta Ta N N N Ta Ta Ta Ta Ta Ta N N N Ta Ta Ta N N N Ta Ta Ta Cu Cu Cu Cu Cu Cu Cu Cu Cu Cu Cu Cu Cu Cu Cu Cu Cu Cu Cu Cu Cu Cu Cu Cu Cu Cu Cu Cu Cu Cu Cu Cu Cu Cu Cu Cu Cu Cu Cu Cu Cu Cu Cu Cu Cu Cu Cu Cu Cu Cu Cu Cu Cu Cu Cu Cu Cu Cu Cu Cu Cu Cu Cu Cu Cu Cu Cu Cu Cu Cu Rh", "lowest_form_A": [[2.48, 4.38, 21.23], [2.49, 1.46, 21.23], [-0.05, 2.93, 21.23], [1.62, 0.02, 22.7], [4.19, 1.46, 22.7], [1.63, 2.9, 22.7], [-0.05, 8.76, 21.23], [-0.04, 5.84, 21.23], [-2.58, 7.31, 21.23], [-0.9, 4.4, 22.7], [1.66, 5.84, 22.7], [-0.9, 7.28, 22.7], [5.01, 8.76, 21.23], [5.01, 5.84, 21.23], [2.48, 7.31, 21.23], [4.15, 4.4, 22.7], [6.72, 5.84, 22.7], [4.15, 7.28, 22.7], [0.8, 1.46, 24.98], [-0.38, 3.5, 25.01], [2.15, 3.8, 25.01], [3.15, 1.46, 25.01], [-1.73, 5.84, 24.98], [-2.91, 7.88, 25.01], [-0.38, 8.18, 25.01], [0.62, 5.84, 25.01], [3.32, 5.84, 24.98], [2.14, 7.88, 25.01], [4.68, 8.18, 25.01], [5.68, 5.84, 25.01], [1.65, -0.04, 13.91], [4.2, 1.44, 14.02], [1.64, 2.86, 14.0], [2.49, 4.36, 15.48], [2.5, 1.43, 15.46], [-0.04, 2.91, 15.48], [1.65, -0.01, 16.89], [4.18, 1.45, 16.91], [1.65, 2.9, 16.9], [5.02, -0.0, 18.36], [2.49, 1.45, 18.35], [-0.04, 2.91, 18.35], [1.64, -0.0, 19.8], [4.17, 1.46, 19.8], [1.64, 2.92, 19.8], [-0.89, 4.4, 14.01], [1.66, 5.81, 14.03], [-0.88, 7.28, 14.02], [-0.02, 8.74, 15.46], [-0.03, 5.83, 15.49], [-2.57, 7.3, 15.48], [-0.88, 4.37, 16.91], [1.65, 5.83, 16.91], [-0.88, 7.29, 16.91], [2.49, 4.37, 18.35], [-0.04, 5.83, 18.36], [-2.57, 7.29, 18.36], [-0.89, 4.38, 19.8], [1.64, 5.84, 19.8], [-0.89, 7.3, 19.8], [4.17, 4.39, 14.0], [6.73, 5.8, 14.0], [4.2, 7.27, 14.06], [5.02, 8.75, 15.49], [5.03, 5.82, 15.49], [2.5, 7.29, 15.48], [4.18, 4.37, 16.91], [6.71, 5.83, 16.9], [4.18, 7.29, 16.92], [7.55, 4.37, 18.35], [5.02, 5.83, 18.36], [2.49, 7.3, 18.35], [4.17, 4.38, 19.8], [6.7, 5.84, 19.8], [4.17, 7.3, 19.8], [2.0, 0.74, 1.38], [0.8, 2.96, 1.38], [3.3, 2.96, 1.37], [4.54, 0.81, 1.37], [3.27, 0.08, 3.45], [2.01, 2.26, 3.44], [-0.52, 2.27, 3.44], [0.73, 0.08, 3.45], [0.72, 1.58, 5.52], [-0.55, 3.76, 5.51], [1.98, 3.77, 5.51], [3.24, 1.58, 5.52], [1.97, 0.88, 7.61], [0.69, 3.08, 7.58], [3.22, 3.08, 7.58], [4.48, 0.87, 7.58], [3.18, 0.15, 9.73], [1.93, 2.42, 9.66], [-0.61, 2.32, 9.62], [0.71, 0.19, 9.67], [3.04, 1.64, 11.75], [0.68, 1.72, 11.73], [-0.55, 3.71, 11.62], [-0.52, 5.12, 1.37], [-1.72, 7.34, 1.38], [0.77, 7.34, 1.37], [2.02, 5.19, 1.37], [0.74, 4.46, 3.44], [-0.52, 6.64, 3.45], [-3.05, 6.65, 3.44], [-1.8, 4.46, 3.44], [-1.81, 5.95, 5.51], [-3.08, 8.15, 5.5], [-0.55, 8.14, 5.51], [0.72, 5.95, 5.52], [-0.57, 5.26, 7.58], [-1.85, 7.44, 7.57], [0.68, 7.45, 7.58], [1.96, 5.26, 7.59], [0.69, 4.58, 9.67], [-0.62, 6.79, 9.65], [-3.15, 6.68, 9.62], [-1.84, 4.56, 9.64], [-0.53, 8.44, 11.76], [0.51, 6.15, 11.76], [-1.82, 6.04, 11.74], [-2.99, 8.06, 11.62], [4.53, 5.12, 1.37], [3.33, 7.34, 1.38], [5.82, 7.34, 1.37], [7.07, 5.19, 1.37], [5.8, 4.46, 3.43], [4.54, 6.64, 3.45], [2.01, 6.66, 3.45], [3.26, 4.46, 3.44], [3.24, 5.96, 5.52], [1.98, 8.15, 5.52], [4.51, 8.14, 5.52], [5.78, 5.95, 5.5], [4.5, 5.27, 7.58], [3.22, 7.45, 7.6], [5.75, 7.44, 7.58], [7.03, 5.25, 7.56], [5.75, 4.58, 9.63], [4.43, 6.79, 9.68], [1.89, 6.74, 9.63], [3.26, 4.6, 9.65], [4.56, 8.44, 11.8], [5.36, 6.03, 11.81], [2.9, 6.7, 11.82], [2.12, 4.18, 11.92]], "top_of_the_easiest_route_A": [[2.48, 4.38, 21.23], [2.49, 1.46, 21.23], [-0.05, 2.93, 21.23], [1.62, 0.02, 22.7], [4.19, 1.46, 22.7], [1.63, 2.9, 22.7], [-0.05, 8.76, 21.23], [-0.04, 5.84, 21.23], [-2.58, 7.31, 21.23], [-0.9, 4.4, 22.7], [1.66, 5.84, 22.7], [-0.9, 7.28, 22.7], [5.01, 8.76, 21.23], [5.01, 5.84, 21.23], [2.48, 7.31, 21.23], [4.15, 4.4, 22.7], [6.72, 5.84, 22.7], [4.15, 7.28, 22.7], [0.8, 1.46, 24.98], [-0.38, 3.5, 25.01], [2.15, 3.8, 25.01], [3.15, 1.46, 25.01], [-1.73, 5.84, 24.98], [-2.91, 7.88, 25.01], [-0.38, 8.18, 25.01], [0.62, 5.84, 25.01], [3.32, 5.84, 24.98], [2.14, 7.88, 25.01], [4.68, 8.18, 25.01], [5.68, 5.84, 25.01], [1.66, 0.02, 14.03], [4.23, 1.45, 14.01], [1.73, 2.9, 14.0], [2.52, 4.38, 15.48], [2.52, 1.44, 15.49], [-0.01, 2.93, 15.45], [1.66, -0.0, 16.92], [4.19, 1.45, 16.9], [1.66, 2.92, 16.9], [5.03, -0.0, 18.35], [2.5, 1.46, 18.36], [-0.03, 2.92, 18.35], [1.65, 0.0, 19.81], [4.18, 1.46, 19.8], [1.65, 2.92, 19.8], [-0.84, 4.39, 13.9], [1.67, 5.85, 14.02], [-0.86, 7.28, 14.04], [-0.03, 8.76, 15.5], [-0.02, 5.82, 15.47], [-2.54, 7.29, 15.49], [-0.87, 4.37, 16.88], [1.66, 5.83, 16.91], [-0.87, 7.3, 16.91], [2.5, 4.38, 18.36], [-0.03, 5.83, 18.35], [-2.56, 7.3, 18.36], [-0.88, 4.38, 19.8], [1.64, 5.84, 19.8], [-0.88, 7.3, 19.8], [4.23, 4.41, 14.02], [6.74, 5.85, 14.03], [4.17, 7.27, 14.01], [5.04, 8.74, 15.46], [5.04, 5.84, 15.49], [2.5, 7.3, 15.49], [4.19, 4.38, 16.91], [6.72, 5.84, 16.91], [4.19, 7.3, 16.9], [7.55, 4.38, 18.36], [5.03, 5.84, 18.36], [2.5, 7.3, 18.36], [4.18, 4.38, 19.8], [6.7, 5.84, 19.8], [4.18, 7.3, 19.8], [1.98, 0.72, 1.38], [0.78, 2.94, 1.38], [3.27, 2.94, 1.36], [4.52, 0.79, 1.37], [3.23, 0.04, 3.44], [1.96, 2.22, 3.45], [-0.57, 2.23, 3.46], [0.69, 0.04, 3.46], [0.65, 1.51, 5.55], [-0.62, 3.7, 5.52], [1.9, 3.7, 5.5], [3.17, 1.52, 5.5], [1.88, 0.8, 7.61], [0.59, 2.99, 7.62], [3.12, 2.98, 7.56], [4.4, 0.79, 7.54], [3.12, 0.08, 9.66], [1.78, 2.27, 9.7], [-0.72, 2.31, 9.89], [0.6, 0.05, 9.71], [2.92, 1.44, 11.78], [0.55, 1.29, 11.82], [-0.55, 5.1, 1.37], [-1.75, 7.32, 1.38], [0.74, 7.32, 1.36], [1.99, 5.17, 1.37], [0.69, 4.42, 3.44], [-0.57, 6.61, 3.44], [-3.1, 6.62, 3.43], [-1.84, 4.42, 3.44], [-1.89, 5.9, 5.48], [-3.16, 8.09, 5.5], [-0.62, 8.1, 5.52], [0.65, 5.91, 5.49], [-0.68, 5.21, 7.52], [-1.94, 7.39, 7.56], [0.61, 7.39, 7.57], [1.87, 5.19, 7.53], [0.52, 4.55, 9.53], [-0.74, 6.71, 9.61], [-3.26, 6.6, 9.59], [-1.92, 4.5, 9.61], [-0.91, 8.28, 11.7], [0.4, 6.18, 11.76], [-1.96, 6.03, 11.72], [-3.44, 7.88, 11.64], [4.51, 5.1, 1.37], [3.31, 7.32, 1.38], [5.8, 7.32, 1.37], [7.05, 5.17, 1.37], [5.75, 4.42, 3.44], [4.5, 6.6, 3.45], [1.96, 6.62, 3.43], [3.21, 4.42, 3.44], [3.18, 5.9, 5.5], [1.92, 8.09, 5.52], [4.45, 8.07, 5.52], [5.71, 5.89, 5.55], [4.38, 5.19, 7.58], [3.14, 7.37, 7.59], [5.67, 7.35, 7.65], [6.93, 5.19, 7.66], [5.55, 4.5, 9.65], [4.31, 6.67, 9.73], [1.82, 6.62, 9.63], [3.04, 4.41, 9.6], [4.65, 8.29, 11.73], [5.33, 5.92, 11.85], [2.92, 5.55, 11.74], [2.2, 7.82, 11.75], [0.94, 3.74, 11.85]]}, "run_times": ["search for forms and paths on the learned potential PET-MAD, 15 runs (107 to 148 atoms): 2 to 3,417 s each on 8 vCPUs (AMD EPYC, Intel Xeon).", "search for forms and paths on the learned potential PET-MAD, 3 runs (146 to 148 atoms): 3 to 1,374 s each on 16 vCPUs (AMD EPYC).", "force constants on the learned potential PET-MAD, from which DFT's optimiser starts, 11 runs (146 to 148 atoms): 44 to 182 s each on 8 vCPUs (AMD EPYC, Intel Xeon).", "r²SCAN relaxations of forms, paths and saddles in the DFT code, 11 runs (146 to 148 atoms): 30 to 127 s each on one H100.", "r²SCAN single point, with a search for lower electronic states, in the DFT code, 14 runs (107 to 147 atoms): 38 to 67 s each on one H100.", "PBEsol stresses of the perfect crystal, for its lattice, in the DFT code (1 atoms): 4 s on 16 vCPUs (AMD EPYC).", "PBEsol single point, with a search for lower electronic states, in the DFT code, 9 runs (107 to 147 atoms): 23 to 42 s each on one H100.", "RPBE stresses of the perfect crystal, for its lattice, in the DFT code (1 atoms): 5 s on 16 vCPUs (AMD EPYC).", "RPBE single point, with a search for lower electronic states, in the DFT code, 9 runs (107 to 147 atoms): 25 to 54 s each on one H100.", "r²SCAN single point, with a search for lower electronic states, in the DFT code (147 atoms): 59 s on one H200.", "PBEsol single point, with a search for lower electronic states, in the DFT code (147 atoms): 34 s on one H200.", "RPBE single point, with a search for lower electronic states, in the DFT code (147 atoms): 35 s on one H200.", "r²SCAN relaxations of forms, paths and saddles in the DFT code, 7 runs (107 to 108 atoms): 209 to 522 s each on 8 vCPUs (AMD EPYC 9755)."]}